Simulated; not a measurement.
{"formula": "ErFeB4", "space_group": "Pbam", "property": "orbital make-up of the electronic states", "method": {"name": "r²SCAN, with Löwdin's projections of the states", "program": "our DFT code", "known_error": "In our tests on 61 crystals, our DFT code and VASP agreed within 0.05 eV on a centre and 1 point on a share nine times in ten, but another choice of orbitals often changes a share by 10 to 60% of itself, and typically moves a centre by 0.1 eV, or by 0.3 for an early metal's d and 0.7 for a metal's p."}, "notes": ["Our DFT code projects the states on free atoms' orbitals, made orthogonal by Löwdin's method, and our own script averages over energy, so counts and shares are approximate.", "A shell's centre is the mean energy of the middle 80% of its filled states, over all its element's atoms, and its marks are the means around their 10% and 90% points. Its count includes its share of the bonds, so a formally empty shell has one too.", "Energies are from the Fermi level, and states are counted down to −12 eV, or −17 for Er 5d and B 2p. A shell may have gaps between its marks, so its centre is a mean and needn't be a level. Weight in a distant band can pull a mark far out, and the centre too.", "Densities of states are of both spins, and are converged to about 5%, except beside narrow peaks and in dips. Those at the Fermi level are averaged over about 0.1 eV, so beside a steep edge they take in its tail.", "The rest of the states lies in shells that aren't named, such as most elements' outer s, or in no orbital, as between the atoms. Most metals' empty p shells aren't projected on, so their neighbours' counts and shares take in part of that weight.", "The d shell of Er is wide enough to take in part of the neighbours' states, so its weight in the filled states and at the Fermi level can be too high.", "The remaining notes are on the crystal's structure and ground state.", "Er is calculated as trivalent, with its 4f electrons held in the core, so their moment and levels are left out. Its PAW file is pslibrary's, regenerated with an added f projector that was set by agreement with VASP.", "r²SCAN can give a metal moments that are too large, or that the real one lacks, and can choose the wrong order."], "caution": "The crystal's structure or ground state is in some doubt; see the notes after the results.", "values": {"filled_shells": {"Er 5d": {"electrons_per_atom": 2.1, "centre_eV": -4.44, "lower_mark_eV": -10.0, "upper_mark_eV": -1.3}, "Fe 3d": {"electrons_per_atom": 6.7, "centre_eV": -2.55, "lower_mark_eV": -5.2, "upper_mark_eV": -0.7}, "B 2p": {"electrons_per_atom": 2.5, "centre_eV": -4.69, "lower_mark_eV": -9.6, "upper_mark_eV": -1.8}}, "states_at_the_fermi_level_per_eV_per_atom": 0.19, "mean_states_per_eV_per_atom_in_ranges_from_the_fermi_level": {"−1.5 to 0 eV": 0.3, "−0.3 to 0 eV": 0.23, "0 to 0.3 eV": 0.18, "0 to 1.5 eV": 0.33}, "shares_at_the_fermi_level_percent": {"Fe 3d": 51, "B 2p": 32, "Er 5d": 13, "the rest": 4}, "states_at_the_fermi_level_per_eV_per_atom_of_its_element": {"Er 5d": 0.15, "Fe 3d": 0.59, "B 2p": 0.092}}, "structure": {"cell": {"a": 5.858, "b": 11.333, "c": 3.382}, "sites": [["Er", "4g", 0.127, 0.1499, 0], ["Fe", "4g", 0.1284, 0.4148, 0], ["B", "4h", 0.0228, 0.6915, 0.5], ["B", "4h", 0.1128, 0.5469, 0.5], ["B", "4h", 0.1385, 0.9679, 0.5], ["B", "4h", 0.2179, 0.816, 0.5]], "relaxed_in": "r²SCAN", "starting_structure": "a calculated one from the Materials Project"}, "ground_state": {"method": "r²SCAN", "program": "our DFT code", "energy_above_hull_meV_per_atom": 0, "magnetic_order_without_4f_moments": "antiferromagnetic", "kind_of_order_is_decided_in_this_method": false}, "notes_on_the_results": {"notes": ["Within 1.5 eV of the Fermi level the density of states, per eV and atom and averaged over about 0.1 eV, is highest (0.54) at +0.50 eV. It stays above half of that from +0.33 to +1.48 eV. Within 1.5 eV of the Fermi level it is lowest (0.16) at +0.20 eV.", "The remaining notes are on the crystal's structure and ground state.", "The magnetic order is undecided, since the lowest states are too close to rank with confidence."]}, "run_times": {"this_property": ["Our DFT code, r²SCAN single point with density of states (24 atoms, 264 k-points, 1,254-point k-mesh for the density of states, spin-polarised): 2.5 min on 16 vCPUs (AMD EPYC)."]}}